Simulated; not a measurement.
{"formula": "Rb4KH5", "space_group": "Immm", "property": "effective masses", "method": {"name": "r²SCAN+rVV10 without spin–orbit coupling or phonons, as the bare bands' conductivity masses, averaged over each edge's carriers at 300 K", "program": "The DFT code and BoltzTraP2 26.3.1", "known_error": "In our tests against HSE06 with spin–orbit coupling, r²SCAN's mean masses were 8% off for the electrons of 12 semiconductors and 13% off for the holes of nine, which were mostly too light."}, "notes": ["A carrier's mass is the harmonic mean over directions.", "The distance to the next band is the least at one k-point, among the states within 0.1 eV of the edge.", "Coordinates of k are in the reciprocal axes of the conventional cell.", "The remaining notes are on the crystal's structure and ground state.", "The gap in r²SCAN+rVV10 is typically 20 to 30% too narrow, by our tests."], "values": {"electron_mass_mₑ": 0.53, "electron_masses_by_direction_mₑ": {"along a": 0.46, "along b": 0.51, "along c": 0.65}, "electron_density_of_states_mass_mₑ": 1.1, "effective_density_of_conduction_states_at_300_K_per_cm3": 2.9e+19, "conduction_bottom_at": "zone-boundary point k = (0.5, 0.5, 0)", "distance_to_the_next_conduction_band_eV": 0.12, "hole_mass_mₑ": 1.4, "hole_masses_by_direction_mₑ": {"along a": 1.1, "along b": 1.3, "along c": 2.0}, "hole_density_of_states_mass_mₑ": 3.6, "effective_density_of_valence_states_at_300_K_per_cm3": 1.7e+20, "valence_top_at": "zone-boundary point k = (0.5, 0.5, 0)", "distance_to_the_next_valence_band_eV": 0.02}, "structure": {"cell": {"a": 4.151, "b": 5.893, "c": 20.83}, "sites": [["Rb", "4i", 0, 0, 0.1979], ["Rb", "4i", 0, 0, 0.4013], ["K", "2a", 0, 0, 0], ["H", "2d", 0.5, 0, 0.5], ["H", "4j", 0.5, 0, 0.0941], ["H", "4j", 0.5, 0, 0.2989]], "relaxed_in": "r²SCAN+rVV10", "starting_structure": "a calculated one from the Alexandria database"}, "ground_state": {"method": "r²SCAN+rVV10", "program": "dft", "energy_above_hull_meV_per_atom": 3, "magnetic_order": "none"}, "run_times": {"this_property": ["r²SCAN+rVV10 single point with band energies, 2 runs (10 atoms, 40 k-points): 4 s (bands at 1 k-point) and 15 s (bands at 48 k-points) on 4 vCPUs (Intel Xeon).", "r²SCAN+rVV10 single point with band energies, 5 runs (10 atoms, 40 k-points): from 7 s (bands at 111 k-points) to 17 s (bands at 320 k-points) on 16 vCPUs (Intel Xeon), summing to 60 s.", "BoltzTraP2, band interpolation and Boltzmann transport (10 atoms, 7 bands, 623 irreducible k-points): 35 s on 4 vCPUs (AMD EPYC).", "Together these used 20 vCPU-minutes."]}}